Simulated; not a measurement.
{"formula": "CaB4O6F2", "space_group": "P-1", "property": "refractive index and optical absorption", "method": {"name": "r²SCAN by independent particles, moved to HSE06's gap, without excitons, local fields, phonons or spin–orbit coupling", "program": "dft", "known_error": "In our tests on 54 crystals with direct gaps over 1.2 eV, it missed the refractive index measured below the gap by 3% on average, while Abbe numbers were about a quarter too high, and absorption near the edge was often only half the measured."}, "notes": ["The onsets share the error of HSE06's gap. In our tests on 19 crystals other than halides to which it gave over 6 eV, HSE06 missed the measured gap, mostly an edge of absorption, by 0.65 eV on average, and was usually too narrow.", "The remaining notes are on the crystal's structure and ground state.", "The gap in r²SCAN is typically 20 to 30% too narrow, by our tests."], "structure": {"cell": {"a": 6.465, "b": 6.485, "c": 8.766, "alpha": 98.56, "beta": 98.55, "gamma": 119.53}, "sites": [["Ca", "2i", 0.1298, 0.3847, 0.2566], ["B", "2i", 0.0101, 0.2506, 0.8174], ["B", "2i", 0.2738, 0.1205, 0.7223], ["B", "2i", 0.3367, 0.5108, 0.693], ["B", "2i", 0.4488, 0.0407, 0.2638], ["O", "2i", 0.0532, 0.0578, 0.7538], ["O", "2i", 0.1633, 0.4803, 0.7841], ["O", "2i", 0.2439, 0.8158, 0.2371], ["O", "2i", 0.3231, 0.9363, 0.7118], ["O", "2i", 0.4278, 0.3442, 0.7022], ["O", "2i", 0.4425, 0.2471, 0.266], ["F", "2i", 0.0607, 0.2832, 0.9904], ["F", "2i", 0.2138, 0.4548, 0.5237]], "relaxed_in": "r²SCAN", "starting_structure": "a calculated one from the Open Quantum Materials Database"}, "values": {"refractive_index_at_long_wavelengths": 1.49, "electronic_permittivity": 2.22, "refractive_index_at_589_nm": 1.5, "refractive_index_at_589_nm_by_polarisation": {"perpendicular to the ab plane": 1.45, "at 11° from a": 1.52, "at 18° from b": 1.52}, "birefringence_at_long_wavelengths": 0.076, "birefringence_at_589_nm": 0.078, "abbe_number": 91, "onset_of_direct_absorption_at_1_per_μm_eV": 8.53, "onset_above_band_gap_eV": 0.81, "onset_of_direct_absorption_at_10_per_μm_eV": 9.09, "direct_absorption_at_589_nm_per_μm": 0, "efficiency_of_an_ideal_solar_cell_0.5_μm_thick_by_direct_absorption_percent": 0.0}, "ground_state": {"method": "r²SCAN", "program": "dft", "energy_above_hull_meV_per_atom": 1, "magnetic_order": "none"}, "notes_on_the_results": {"notes": ["Every transition is moved up by 1.23 eV, which makes the least direct gap 7.80 eV, as in HSE06. The band gap in HSE06 is 7.73 eV, and without phonons nothing is absorbed between the two.", "The transition across r²SCAN's least direct gap, at Γ, is forbidden or nearly so: its Kane energy 2|p|²/m is under 0.01 eV. The first transition at that point whose mean Kane energy is 1 eV or more lies 2.36 eV higher.", "Direct absorption that is under 1 per μm, but can still matter in a thick piece, begins at the least direct gap of 7.80 eV.", "Some polarisation reaches 1 per μm at 8.36 eV, and at 8.90 eV all of them do, a spread of 0.53 eV. The first polarisation lies at 20° from a and the last at 6° from c, 73° apart.", "Up to 15 eV, the mean ε₂, smoothed, has peaks of 1.9 at 9.8 eV and 2.1 at 11.5 eV."]}, "run_times": {"this_property": ["HSE06 single point with band energies (26 atoms, 18 k-points, bands at 7 k-points): 22 s on 16 vCPUs (AMD EPYC).", "r²SCAN single point with independent-particle optics, 2 runs (26 atoms, 75 k-points): 15 s (1 k-point for the optics, 64 empty bands) and 4.7 min (89 empty bands) on 16 vCPUs (AMD EPYC).", "Together these used 85 vCPU-minutes."]}}